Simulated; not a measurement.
{"film": "RuAl", "face": "RuAl(100)", "precursor": "RuF5", "co_reactants": ["Al(CH3)2Cl", "H2"], "about": "A calculated cycle of thermal atomic layer deposition (ALD), in growth on one face of the film itself, so it says nothing of nucleation on another material. Its values are calculated, and use a measurement only where they say so. The precursor and the process may never have been tried, and volatility wasn't calculated. * marks an adsorbed species, (g) a gas and (s) a solid. Formulas show which atoms are joined, and no multiple bonds.", "caveat": "In rev-vdW-DF2's tests of this slab with Cl, CO and an adatom, a finer k-mesh than the energies' moved an energy of adsorption by up to 0.02 eV (0.9%), a wider cell (where the site was the same) by 0.02 eV (0.9%), and more held layers by 0.02 eV (1.2%), where the percentages are of those energies' mean size.", "series": ["Thermal ALD on RuAl(100) with Al(CH3)2Cl and then H2, in which the metal's precursor changes", "Thermal ALD on RuAl(100) from RuF5, in which the co-reactant changes", "Thermal ALD from RuF5 and Al(CH3)2Cl and then H2, in which the film or its face changes"], "conditions": "RuF5 at 10 Pa for 2 s, then Al(CH3)2Cl at 100 Pa for 10 s, then H2 at 100 Pa for 10 s, each followed by 5 s in vacuum. Single RuF5 units are in equilibrium with larger molecules, which are taken to land as such units with no barrier. Single Al(CH3)2Cl units are in equilibrium with larger molecules, which are taken to land as such units with no barrier.", "method": {"slab": "The slab was cut from the crystal at rev-vdW-DF2's lattice (a = 2.993 Å), and is 8.8 Å thick, with its lowest 57% of atoms held and Al outermost. In rev-vdW-DF2 it had the lowest surface energy of 8 endings of 5 low-index faces that aren't polar, each in its smallest cell, at chemical potentials midway between those of the film's equilibria with its two neighbouring solids.", "dft": "Plane-wave PAW DFT in our DFT code. Each adsorbed fragment and each step was calculated alone on a slab about 11 to 14 Å wide. Learned potentials proposed poses and paths, and rev-vdW-DF2 gave the structures and the adsorbates' harmonic vibrations. r²SCAN+rVV10, optB88-vdW and RPBE are single points on those. optB88-vdW is close kin to rev-vdW-DF2, so their agreement shows little. RPBE has no dispersion, and can leave a molecule unbound on those structures, which acts as a false barrier to its landing, so its kinetics means little for bulky precursors.", "network": "The steps were listed by rule: the loss of each ligand, the scissions of small fragments, chosen transfers of H and of ligands, and the ways to volatile products. A step outside that list may be faster. A metal complex or silane that any of our cycles doses is taken only in the pose in which it lands, even where a step makes it on the face. Some have a form that is lower by 0.2 to about 2 eV, so such a step can be far too slow. No step here joins C* to C2*, which can matter. The co-reactant by itself runs on all this cycle's steps, which depend on the precursor's ligands, so its own deposit, and whether growth counts as self-limited, can differ greatly between cycles on one face.", "rates": "Harmonic transition-state theory, on the adsorbates' own modes less a saddle's lowest, with those under 50 cm⁻¹ raised to that, and ideal gases with their full entropy. There's no tunnelling, and equivalent paths count once. Diffusion and a molecule's landing in its adsorbed state are assumed to have no barrier. An atom joins or leaves a solid, with no barrier, as a bare adatom. On a flat face a lone one usually lies well above the solid, so the last ligand may leave more easily at a real step or island. A metal atom can also do so with one of the face's O, as at a kink, and in a further run with one halogen. Either can give etching, which may or may not be real. Where DFT's layers of a compound film's own elements, or of Al or Zn, gather into islands, atoms also pass straight between those and the solids, which can speed etching as well as growth, though a step's values are a lone adatom's. Other atoms first have to leave theirs.", "simulation": "Our own mean-field rate equations, with 15 sites a nm² and nothing fitted to measurements, ran from the clean face for up to 100 cycles. Residues can go on building up for thousands, so even a growth that isn't marked as still changing may later fall, or stop. By-products never return, one with a metal, Si or B but no C or H leaves no faster than its vapour pressure in that functional allows (where it isn't also a reactant, and the calculated solids and 100 Pa of O2 can make it up; RPBE's is often many powers of ten above the others', and can give false etching), and the face keeps its structure. In a cycle, residues stay on top and block the face, and a solid that their chemical potentials favour is only noted. The precursor was also run by itself, on the steps that all its cycles on this face share, and once more with its metal's carbides, nitrides, oxides and phosphides free to grow and one atomic layer of the film within reach. Any carbon of its own can also become graphite, with no barrier, in a third such run, and in no other. In those three its own O, and its N except on a nitride, are crowded as its other fragments are. No other solid has a surface of its own, so the model can miss the growth of an oxide that ends a real window. The cycles ended sooner only where they repeated exactly, or were very slow to integrate. Any others are marked as still changing if their deposit varied by over 5% plus 0.005 atoms a nm² in the last 30, unless they swing. A swing's mean can depend on the time steps. The metal and each calculated compound of the film's two elements can grow, with no barrier to nucleation or to mixing, though a bare metal atom reaches a compound only through its pure solid, and one atomic layer of the earlier film can react in each cycle, or in the whole of a reactant's run by itself. Many windows rest on that depth. Bare foreign adatoms that are under 1e-20 a site name no solid, unless the face also holds islands of them, or bare carbon chains. A gas whose solids weren't calculated is assumed to have another halide's vapour pressure: RuCl3 takes RuI3's, RuF3 takes RhF3's and RuF4 takes RhF4's. In rev-vdW-DF2 at 300 °C, 37 pairs of one metal's like chlorides, bromides and iodides, of which at least one was under 100 Pa, differed by a mean 0.8 powers of ten (6% of the free energy of vaporisation), and Mo's and Rh's fluorides by up to 4.", "crowding": "A fragment's binding weakens as in DFT's layers of it, or of one with the same two or more atoms other than H, and steeply beyond the densest, which a small cell can make too sharp for a large ligand. Any other, and NH3, is raised by the layer's spreading pressure times its van der Waals footprint, and if it's volatile by at most its binding. Any attraction in DFT's layers is left out, unless single atoms gather into islands. A gas with a calculated vapour pressure counts as volatile above 1e-4 Pa, a sharp switch that can itself start or stop the growth. Only this cycle's own layers lend their curves, so another cycle on this face may crowd the same fragment differently. A molecule that may lie on top of the layer takes almost no room, so one that evaporates slowly can pile up past a layer. A metal complex's saddle is raised as its reactants are, and any other by the mean of its two sides. There are no hydrogen bonds between unlike species, so NH3 and H2O are hindered too much. In 5678 of our rev-vdW-DF2 calculations of a fragment or a saddle in a layer of another, made after this rule was chosen, the mean rise was 0.52 eV, and 0.80 eV by this rule, whose mean error was 0.50 eV (77% of the rises' mean size). 40% of those layers were of O, CO, Cl or F, and 75% on pure metals. A full layer can jam, since a step's products need their whole size in it, which can give a false lack of growth. Growth can be very sensitive to those sizes: making one residue 7% smaller cut one cycle's a hundredfold, and giving fragments that differ only in H their own sizes, in place of one, moved some onsets by over 200 K, in several functionals alike. The model also assumes that H crowds only H, that bare metal atoms crowd only each other, that a co-reactant's own O, N, halogen, Si, B, Al or Zn species crowd only each other (but for O beside a halide or oxide precursor), and that all the rest crowd each other. In DFT's layers those groups do crowd each other. The assumption stands in for a real layer's defects and for reactions on top of it, so the groups' amounts can add up to more than a real face holds. One further run has a single group."}, "checks_against_measurements": ["This model missed our pass mark against published processes (70% of each outcome right, and temperatures within 50 K, better than guessing their median and 75% in order). So did an earlier version, whose cases guided its changes. It ran at its own doses, on flat faces, and is fitted to no case, but wasn't built blind to any. Growth counted, self-limited or not, at any temperature that the paper tried, unless one foreign solid stayed favoured. The figures are rev-vdW-DF2's. Its new cases are too few for a pass. Of 6 processes that grew the metal, it grew it in 3, but all of those are just old cases with one more dose. In 6 that grew an oxide or a nitride, it grew no metal, but nothing else either. For 7 precursors, its temperatures of decomposition were a mean 219 K from the published ones (42% of the absolute temperature; +162 K with its sign), or 120 K (23%; +40 K) if their carbon can become graphite, against 85 K for guessing their median. Many of the published ones are only upper bounds, and one is disputed. On the old cases, which are no test of the changes, it grew the metal in 19 of the 24 that did (RPBE in 4, and rev-vdW-DF2 in 2 if every adsorbate crowds every other), and wrongly in 3 of the 11 that didn't. It was off by 78 K (16%; +58 K) in 18 lowest reported temperatures of growth, against 47 K for guessing, and by 267 K (50%; +255 K) in 8 of decomposition, or 126 K (24%; +37 K) with graphite, against 86 K. Temperatures outside 50 to 650 °C count as those ends, and without graphite 9 of the 15 precursors didn't decompose below 650 °C. Most of the processes that grew the metal burn the ligands of Ru, Rh or Ir, and none confirms the model's growth from a chloride, or of a silicide or an aluminide.", "Against the tabulated enthalpies of 26 whole reactions of 12 precursors (halides, carbonyls and RuO₄), for each molecule of precursor, the mean absolute error was 1.57 eV (47% of the mean size) in rev-vdW-DF2, 1.59 (47%) in r²SCAN+rVV10, 1.94 (57%) in optB88-vdW and 1.76 (52%) in RPBE. Every one was too far uphill in every method, so the methods' spread doesn't show this error. VASP repeated three of them in all but RPBE, and was a further 0.05 to 0.36 eV uphill (2% to 13% of the error). In rev-vdW-DF2, 93 differences between them of over 0.3 eV (5.1 on average) were 15% off, and 95% had the right sign. So rev-vdW-DF2 missed our pass mark (0.5 eV and 15%). For 3 that burn two precursors' ligands, the mean absolute error was 5.53 eV (8.9% of the mean size) in rev-vdW-DF2, 4.46 (7.1%) in r²SCAN+rVV10, 5.67 (9.1%) in optB88-vdW and 4.88 (7.8%) in RPBE. So rev-vdW-DF2 missed our pass mark (the same).", "Against 15 barriers of small molecules on Ru, Rh, Ir and NiAl, derived from measurements (three are those of functionals that match molecular beams, one of them RPBE), the mean absolute error was 0.41 eV (46% of the mean size) in rev-vdW-DF2, 0.50 (55%) in r²SCAN+rVV10, 0.35 (39%) in optB88-vdW and 0.16 (18%) in RPBE. On average rev-vdW-DF2 put the 7 from the gas 0.56 eV (77%) too low, the 5 splittings on the surface 0.29 eV (31%) too low and the 3 recombinations 0.28 eV (22%) too high. In rev-vdW-DF2, 29 differences between them of over 0.2 eV (0.87 on average) were 58% off, and 86% had the right sign. So rev-vdW-DF2 missed our pass mark (0.2 eV and 25%, with differences under 50% off and 85% right in sign). RPBE met it. Trends between faces are barely tested. No measured case had a halogen, a precursor or a large ligand, or was on Mo or a silicide.", "Against 9 binding energies of H, O and small molecules on Ru, Rh and Ir, derived from measurements, the mean absolute error was 0.33 eV (29% of the mean size) in rev-vdW-DF2, 0.49 (43%) in r²SCAN+rVV10, 0.33 (29%) in optB88-vdW and 0.29 (25%) in RPBE. In rev-vdW-DF2, all of them were too strong. RPBE's error is mostly that of NH₃ and two alkanes, which it binds too weakly or not at all. In rev-vdW-DF2, 7 differences between them of over 0.2 eV (0.61 on average) were 25% off, and 100% had the right sign. So rev-vdW-DF2 missed our pass mark (0.2 eV and 25%, with differences under 50% off and 85% right in sign). Trends between faces are barely tested. No measured case had a halogen, a precursor or a large ligand, or was on Mo or a compound."], "this_network": {"fragments": 68, "steps": {"with a saddle": 98, "with no saddle on their lowest proposed path": 4, "with an estimated top": 2, "dropped, since a fragment of theirs falls apart by itself": 4}, "layers": 13}, "how_steps_are_given": "All are for the bare face, and count from reactants that lie apart, so crowding changes them. A rate is the constant times each reactant's coverage, and a landing's is for one site at its dose's pressure. The lists of fastest steps rank only scissions, chosen transfers and desorption, and not additions or most other reverse steps, which may be faster.", "cycle": {"simulation": "rev-vdW-DF2's at 400 °C", "outcome": "self-limited growth, off the film's composition; a dose converts or removes nearly all of the main solid within reach, so the amounts may depend on that assumed depth", "doubt": "On a real face they may stay, or react in another way.", "route": "One closed route along that cycle's net flows, for one unit of RuAl2. Others run beside it, so its net reaction needn't be the balance. On balance this route takes up no H2.", "net": {"reaction": "RuF5(g) + 14 Al(CH3)2Cl(g) → RuAl2(s) + 5 Al(CH3)2F(g) + 7 Al(CH3)Cl2(g) + 11 CH3(g)", "electronic energy, and free energy at 200, 300 and 400 °C with each gas at 1 bar, in eV": {"rev-vdW-DF2": [7.37, 1.65, 0.66, -0.33], "r²SCAN+rVV10": [5.54, -0.18, -1.17, -2.16], "optB88-vdW": [7.28, 1.56, 0.57, -0.42], "RPBE": [6.61, 0.89, -0.1, -1.09]}, "by_other_methods": {"about": "Enthalpy at 298 K, partly from measurement. The gases and the solid's free atoms are in each method, in Gaussians, with rev-vdW-DF2's vibrations. It has no spin–orbit coupling, whose lowering of a heavy atom would put deposition further downhill. No rate or simulation uses it. Against the tabulated enthalpies of 12 reductions of gaseous halides and oxides by H₂, the mean absolute error was 0.46 eV (20% of the mean size) in ωB97M-V, 0.55 (23%) in ωB97M(2) and 0.35 (15%) in CCSD(T). So ωB97M-V missed our pass mark (0.5 eV and 15%). On the 26 reactions by which the slabs' methods were checked, the mean absolute error was 0.72 eV (21% of the mean size) in ωB97M-V, 0.85 (25%) in ωB97M(2) and 0.32 (9.4%) in CCSD(T). On the 3 that burn ligands, the mean absolute error was 1.68 eV (2.7% of the mean size) in ωB97M-V, 1.68 (2.7%) in ωB97M(2) and 0.32 (2.1%) in CCSD(T) (on the 1 that gave a value). No scored case had Rh or Ir.", "enthalpy_at_25_°C_eV": {"CCSD(T)": 4.25, "ωB97M-V": 5.52, "ωB97M(2)": 5.78}}}, "doses": [{"dose": "RuF5", "sum": "RuF5(g) → Ru(s) + 5 F*", "steps": [{"step": "RuF5(g) → RuF5*", "rev-vdW-DF2": [-8.92, 0.0, 1.9, 3.3, 3.7], "r²SCAN+rVV10": [-9.21, 0.0, 0.1, 2.0, 3.2], "optB88-vdW": [-9.2, 0.0, 1.5, 3.7], "RPBE": [-7.77, 0.0, 3.8, 3.7, 3.7]}, {"step": "RuF5* → RuF4* + F*, with no saddle by assumption", "note": "Many starts of RuF5* fell apart as they relaxed on the learned potential PET-MAD, so the simulation lets it split and rejoin with no saddle, beside any path that has one. DFT didn't test that.", "reaction_energy_eV": {"rev-vdW-DF2": -1.83, "r²SCAN+rVV10": -1.8, "optB88-vdW": -1.89, "RPBE": -1.83}}, {"step": "RuF4* → RuF3* + F*", "note": "In DFT further bonds parted beyond its top.", "rev-vdW-DF2": [0.14, 0.64, 6.9, 8.1, 8.9], "r²SCAN+rVV10": [0.58, 0.75, 5.8, 7.2, 8.1], "optB88-vdW": [0.16, 0.61, 7.3, 8.4, 9.2], "RPBE": [-0.15, 0.47, 8.8, 9.6, 10.2], "bonds_at_the_saddle": "Ru–F 2.86 Å", "log10_prefactor": 13.8}, {"step": "RuF3* → RuF2* + F*", "note": "Its lowest proposed path had no saddle. Any further barrier is the height of a pose on that path over the lowest one.", "rev-vdW-DF2": [-1.26, 0.0, 13.0, 13.1, 13.1], "r²SCAN+rVV10": [-1.24, 0.0, 13.0, 13.1, 13.1], "optB88-vdW": [-1.32, 0.0, 13.0, 13.1, 13.1], "RPBE": [-1.26, 0.0, 13.0, 13.1, 13.1], "log10_prefactor": 13.1}, {"step": "RuF2* → RuF* + F*", "rev-vdW-DF2": [-0.41, 0.2, 11.2, 11.6, 11.8], "r²SCAN+rVV10": [-0.04, 0.26, 10.6, 11.1, 11.4], "optB88-vdW": [-0.4, 0.17, 11.6, 11.9, 12.1], "RPBE": [-0.69, 0.09, 12.4, 12.6, 12.7], "bonds_at_the_saddle": "Ru–F 3.27 Å", "log10_prefactor": 13.3}, {"step": "RuF* → Ru* + F*", "rev-vdW-DF2": [-0.77, 0.0, 12.4, 12.4, 12.4], "r²SCAN+rVV10": [-0.74, 0.05, 11.9, 11.9, 12.0], "optB88-vdW": [-0.84, 0.0, 13.0, 12.9, 12.8], "RPBE": [-0.73, 0.09, 11.4, 11.5, 11.7], "bonds_at_the_saddle": "Ru–F 3.14 Å", "log10_prefactor": 12.4}, {"step": "Ru* → Ru(s)", "reaction_energy_eV": {"rev-vdW-DF2": -1.54, "r²SCAN+rVV10": -1.83, "optB88-vdW": -1.37, "RPBE": -1.11}}]}, {"dose": "Al(CH3)2Cl", "sum": "Ru(s) + 14 Al(CH3)2Cl(g) + 5 F* → RuAl2(s) + 5 Al(CH3)2F(g) + 7 Al(CH3)Cl2(g) + 11 CH3(g)", "steps": [{"step": "Al(CH3)2Cl(g) → Al(CH3)2Cl*", "times": "14", "rev-vdW-DF2": [-1.77, 0.0, 4.7, 4.9, 4.8], "r²SCAN+rVV10": [-1.95, 0.0, 4.0, 4.8, 4.8], "optB88-vdW": [-1.79, 0.0, 4.5, 4.9, 4.8], "RPBE": [-0.88, 0.0, 4.9, 4.9, 4.8]}, {"step": "Al(CH3)2Cl* → Al(CH3)2* + Cl*", "times": "2", "rev-vdW-DF2": [0.54, 0.54, 7.4, 8.4, 9.1], "r²SCAN+rVV10": [0.68, 0.68, 6.0, 7.2, 8.1], "optB88-vdW": [0.52, 0.52, 7.7, 8.7, 9.3], "RPBE": [0.38, 0.46, 8.2, 9.1, 9.7], "bonds_at_the_saddle": "Al–Cl 3.73 Å"}, {"step": "Al(CH3)2Cl* → Al(CH3)Cl* + CH3*", "times": "7", "rev-vdW-DF2": [0.43, 0.88, 3.9, 5.6, 6.7], "r²SCAN+rVV10": [0.64, 1.2, 0.5, 2.7, 4.3], "optB88-vdW": [0.36, 0.81, 4.7, 6.2, 7.2], "RPBE": [0.23, 0.79, 4.9, 6.4, 7.4], "bonds_at_the_saddle": "Al–C 3.41 Å", "log10_prefactor": 13.3}, {"step": "Al(CH3)2Cl* + F* → Al(CH3)2ClF*", "times": "5", "rev-vdW-DF2": [-0.22, 0.29, 9.2, 9.7, 10.1], "r²SCAN+rVV10": [-0.26, 0.29, 9.2, 9.7, 10.1], "optB88-vdW": [-0.3, 0.29, 9.2, 9.8, 10.1], "RPBE": [-0.37, 0.39, 8.1, 8.9, 9.4], "bonds_at_the_saddle": "Al–F 3.17 Å", "log10_prefactor": 12.3}, {"step": "Al(CH3)2ClF* → Al(CH3)2F* + Cl*", "times": "5", "rev-vdW-DF2": [-0.04, 0.09, 10.4, 10.5, 10.6], "r²SCAN+rVV10": [-0.07, 0.05, 10.7, 10.8, 10.9], "optB88-vdW": [0.03, 0.17, 9.5, 9.8, 10.0], "RPBE": [0.11, 0.39, 7.2, 7.9, 8.4], "bonds_at_the_saddle": "Al–Cl 3.30 Å", "log10_prefactor": 11.3}, {"step": "Al(CH3)2F* → Al(CH3)2F(g)", "times": "5", "rev-vdW-DF2": [1.9, 1.9, -0.9, 2.5, 4.8], "r²SCAN+rVV10": [2.18, 2.18, -3.9, 0.0, 2.7], "optB88-vdW": [1.93, 1.93, -1.2, 2.2, 4.6], "RPBE": [1.1, 1.1, 7.6, 9.5, 10.8], "log10_prefactor": 19.2}, {"step": "Al(CH3)2* → Al(CH3)* + CH3*", "times": "2", "rev-vdW-DF2": [0.34, 0.6, 6.4, 7.4, 8.2], "r²SCAN+rVV10": [0.66, 0.93, 2.8, 4.5, 5.7], "optB88-vdW": [0.33, 0.55, 6.9, 7.9, 8.6], "RPBE": [0.27, 0.68, 5.5, 6.7, 7.6], "bonds_at_the_saddle": "Al–C 3.56 Å", "log10_prefactor": 12.7}, {"step": "Al(CH3)Cl* + Cl* → Al(CH3)Cl2*", "times": "7", "rev-vdW-DF2": [-0.48, 0.04, 11.6, 11.7, 11.8], "r²SCAN+rVV10": [-0.62, 0.04, 11.6, 11.7, 11.8], "optB88-vdW": [-0.45, 0.04, 11.6, 11.7, 11.8], "RPBE": [-0.32, 0.13, 10.7, 11.0, 11.1], "bonds_at_the_saddle": "Al–Cl 3.89 Å", "log10_prefactor": 12.1}, {"step": "Al(CH3)Cl2* → Al(CH3)Cl2(g)", "times": "7", "rev-vdW-DF2": [2.19, 2.19, -4.9, -1.0, 1.8], "r²SCAN+rVV10": [2.31, 2.31, -6.1, -2.0, 0.9], "optB88-vdW": [2.25, 2.25, -5.4, -1.4, 1.4], "RPBE": [1.35, 1.35, 4.1, 6.5, 8.1], "log10_prefactor": 18.3}, {"step": "Al(CH3)* → Al* + CH3*", "times": "2", "rev-vdW-DF2": [-0.21, 0.18, 10.7, 11.0, 11.3], "r²SCAN+rVV10": [-0.04, 0.4, 8.4, 9.1, 9.6], "optB88-vdW": [-0.28, 0.11, 11.5, 11.7, 11.8], "RPBE": [-0.32, 0.21, 10.4, 10.8, 11.1], "bonds_at_the_saddle": "Al–C 2.97 Å", "log10_prefactor": 12.7}, {"step": "CH3* → CH3(g)", "times": "11", "rev-vdW-DF2": [2.35, 2.35, -8.4, -4.3, -1.4], "r²SCAN+rVV10": [2.12, 2.12, -5.9, -2.2, 0.3], "optB88-vdW": [2.38, 2.38, -8.7, -4.5, -1.6], "RPBE": [2.03, 2.03, -5.0, -1.5, 1.0], "log10_prefactor": 16.4}, {"step": "4/13 Ru(s) + Al* → 1/13 Ru4Al13(s)", "times": "13/4", "reaction_energy_eV": {"rev-vdW-DF2": -1.43, "r²SCAN+rVV10": -1.78, "optB88-vdW": -1.38, "RPBE": -1.39}}, {"step": "1/5 Ru4Al13(s) → 4/5 RuAl2(s) + Al*", "times": "5/4", "reaction_energy_eV": {"rev-vdW-DF2": 0.85, "r²SCAN+rVV10": 1.13, "optB88-vdW": 0.81, "RPBE": 0.8}}]}]}, "competing_reactions": {"fastest_steps_of_each_reactant_and_ligand": {"RuF5*": [{"step": "RuF5* → RuF4* + F*, with no saddle by assumption", "values": "as above"}, {"step": "RuF5* + Al(CH3)2* → Al(CH3)2F* + RuF4*", "rev-vdW-DF2": [-2.63, 0.36, 9.6, 10.3, 10.8], "r²SCAN+rVV10": [-2.81, 0.38, 9.4, 10.1, 10.6], "optB88-vdW": [-2.67, 0.32, 10.1, 10.6, 11.0], "RPBE": [-2.47, 0.4, 9.2, 9.9, 10.4], "bonds_at_the_saddle": "Ru–F 2.71 Å, Al–F 3.89 Å", "log10_prefactor": 13.5}, {"step": "RuF5* + Al* → RuF4* + AlF*", "note": "Its top is the highest of several saddles.", "rev-vdW-DF2": [-1.86, 0.32, 9.3, 9.9, 10.3], "r²SCAN+rVV10": [-1.92, 0.42, 8.2, 9.0, 9.5], "optB88-vdW": [-1.91, 0.28, 9.7, 10.2, 10.6], "RPBE": [-1.69, 0.49, 7.5, 8.4, 9.0], "bonds_at_the_saddle": "Ru–F 1.92 Å, F–Al 4.93 Å", "log10_prefactor": 12.7}, {"step": "RuF5* → RuF5(g)", "rev-vdW-DF2": [8.92, 8.92, -75.6, -59.2, -47.7], "r²SCAN+rVV10": [9.21, 9.21, -78.7, -61.8, -49.9], "optB88-vdW": [9.2, 9.2, -78.6, -61.7, -49.8], "RPBE": [7.77, 7.77, -63.4, -49.1, -39.1], "log10_prefactor": 19.2}], "Al(CH3)2Cl*": [{"step": "RuF5* + Al(CH3)2Cl* → Al(CH3)2ClF* + RuF4*", "rev-vdW-DF2": [-2.05, 0.5, 8.4, 9.3, 9.9], "r²SCAN+rVV10": [-2.06, 0.53, 8.0, 9.0, 9.6], "optB88-vdW": [-2.19, 0.46, 8.7, 9.5, 10.1], "RPBE": [-2.2, 0.55, 7.8, 8.8, 9.5], "bonds_at_the_saddle": "Ru–F 2.79 Å, Al–F 3.81 Å", "log10_prefactor": 13.6}, {"step": "Al(CH3)2Cl* → Al(CH3)2* + Cl*", "values": "as above"}, {"step": "Al(CH3)2Cl* → Al(CH3)Cl* + CH3*", "values": "as above"}, {"step": "Al(CH3)2Cl* → Al(CH3)2Cl(g)", "rev-vdW-DF2": [1.77, 1.77, 0.4, 3.6, 5.7], "r²SCAN+rVV10": [1.95, 1.95, -1.5, 2.0, 4.4], "optB88-vdW": [1.79, 1.79, 0.3, 3.4, 5.6], "RPBE": [0.88, 0.88, 9.9, 11.4, 12.4], "log10_prefactor": 19.2}], "H2*": [{"step": "H2* → H2(g)", "rev-vdW-DF2": [0.05, 0.05, 11.7, 11.7, 11.6], "r²SCAN+rVV10": [0.04, 0.04, 11.8, 11.7, 11.6], "optB88-vdW": [0.06, 0.06, 11.6, 11.6, 11.5], "RPBE": [-0.01, 0.0, 12.3, 12.1, 12.0], "log10_prefactor": 12.1}, {"step": "H2* → 2 H*", "rev-vdW-DF2": [-0.34, 0.86, 1.5, 2.9, 3.9], "r²SCAN+rVV10": [-0.15, 0.84, 1.6, 3.0, 4.0], "optB88-vdW": [-0.44, 0.91, 0.9, 2.4, 3.4], "RPBE": [-0.33, 0.98, 0.2, 1.8, 3.0], "bonds_at_the_saddle": "H–H 1.11 Å", "log10_prefactor": 10.4}, {"step": "H2* + F* → HF* + H*", "rev-vdW-DF2": [1.57, 1.57, -6.1, -1.2], "r²SCAN+rVV10": [1.65, 1.65, -6.9, -3.8, -1.6], "optB88-vdW": [1.66, 1.66, -7.0, -3.8, -1.9], "RPBE": [1.55, 1.55, -6.4, -3.7, -1.8], "bonds_at_the_saddle": "H–H 1.26 Å, H–F 1.06 Å", "log10_prefactor": 10.7}], "CH3*": [{"step": "CH3* → CH2* + H*", "rev-vdW-DF2": [0.78, 1.94, -7.1, -3.8, -1.4], "r²SCAN+rVV10": [1.02, 2.0, -7.7, -4.3, -1.8], "optB88-vdW": [0.7, 2.04, -8.2, -4.7, -2.2], "RPBE": [0.83, 2.09, -8.7, -5.1, -2.5], "bonds_at_the_saddle": "C–H 1.45 Å", "log10_prefactor": 13.3}, {"step": "CH3* → CH3(g)", "values": "as above"}]}, "the_precursor_alone": {"gases_given_off_less_taken_up_per_nm2": {"RuF5(g)": -11, "RuF4(g)": 8.4, "[RuF5]2(g)": -0.094, "AlF3(g)": 0.075}, "left_on_each_nm2": {"F*": 14}, "doubt": "On a real face they may stay, or react in another way.", "one_of_its_routes": "RuF5(g) → RuF4(g) + F*", "steps": [{"step": "RuF5(g) → RuF5*", "values": "as above"}, {"step": "RuF5* → RuF4* + F*, with no saddle by assumption", "values": "as above"}, {"step": "RuF4* → RuF4(g)", "rev-vdW-DF2": [8.38, 8.38, -69.5, -54.1, -43.3], "r²SCAN+rVV10": [8.49, 8.49, -70.6, -55.0, -44.1], "optB88-vdW": [8.62, 8.62, -72.0, -56.2, -45.1], "RPBE": [7.14, 7.14, -56.2, -43.1, -34.0], "log10_prefactor": 19.6}]}, "by_thermodynamics": {"RuF5": {"reaction": "10/3 RuAl(s) + [RuF5]2(g) → 10/3 AlF3(s) + 16/3 Ru(s)", "electronic energy, and free energy at 200, 300 and 400 °C with each gas at 1 bar, in eV": {"rev-vdW-DF2": [-24.64, -23.06, -22.75, -22.44], "r²SCAN+rVV10": [-25.3, -23.71, -23.4, -23.09], "optB88-vdW": [-25.5, -23.91, -23.61, -23.3], "RPBE": [-20.86, -19.27, -18.97, -18.65]}}, "Al(CH3)2Cl": {"reaction": "4/3 RuAl(s) + Al(CH3)2Cl(g) → 2/3 Ru2Al3(s) + 1/3 AlCl3(s) + 1/2 C(s) + 3/2 CH4(g)", "electronic energy, and free energy at 200, 300 and 400 °C with each gas at 1 bar, in eV": {"rev-vdW-DF2": [-1.63, -1.45, -1.41, -1.38], "r²SCAN+rVV10": [-1.81, -1.62, -1.59, -1.55], "optB88-vdW": [-1.58, -1.39, -1.36, -1.32], "RPBE": [-1.16, -0.98, -0.95, -0.91]}}, "H2": "none"}}, "simulated_growth": {"about": "Simulated every 25 °C. Growth is the metal's atoms a nm² in the last cycle, and counts from 0.15. That deposit may then still be changing, by tenfold or more. What one reactant deposits otherwise is named at about that share, and etching is a net loss of the metal. Such rates assume an endless supply of gas. Self-limited growth needn't be saturated, since the cycle may clear the residues that stop a reactant by itself. A window is where growth is self-limited, the metal's share of the deposit is within 9 at.% of the film's, the precursor doesn't go on depositing with its residues, and no foreign solid is named. One is named only if it's favoured at the end of every dose (in unlimited growth, of the precursor's), among the elements and the incomplete set of compounds, nearly all binary, that were calculated. The face also has to hold over one atom a nm² of each of its foreign elements, even if only in whole ligands, so a solid may be favoured within a window too. Of several, the one that gains most for each of its atoms is named, though another may be more stable. Where the cycles swing, and no solid passes that test in all of them, one that passes it in over half of them is named. All four functionals put every checked deposition from a halide, a carbonyl or RuO4 too far uphill, by about half of its enthalpy's mean size, so a lack of growth, or etching, may be false even where they agree.", "doubt": "AlF or AlF3 or RuF4 (which is assumed to be as volatile as RhF4) leaves as fast as its vapour pressure in the model allows at 375 to 425 °C in rev-vdW-DF2; 175 and 475 to 575 °C in r²SCAN+rVV10; 150 to 175 and 425 °C in optB88-vdW. That rate is an upper bound, and the pressure can be several powers of ten off, so any etching, onset or end of growth there is unsure. Near or below the simulated amounts of F*, DFT's layers rebuild the face or react, so their saturation is unsure, and a real face may go on reacting.", "rev-vdW-DF2": {"outcomes": {"50 °C": "no growth of RuAl, with solid AlF3 favoured", "75 °C": "no growth of RuAl", "100 to 325 °C": "no growth of RuAl, with solid AlF3 favoured", "350 to 375 °C": "no growth of RuAl", "400 °C": "self-limited growth, off the film's composition; a dose converts or removes nearly all of the main solid within reach, so the amounts may depend on that assumed depth", "425 °C": "self-limited growth, off the film's composition, with solid C favoured; a dose converts or removes nearly all of the main solid within reach, so the amounts may depend on that assumed depth", "450 °C": "self-limited growth, off the film's composition", "475 to 525 °C": "growth, off the film's composition; the co-reactant by itself, from the clean face, goes on depositing its own metal", "550 to 650 °C": "self-limited growth, off the film's composition"}, "°C": [100, 150, 250, 350], "Ru in a cycle": [0, 0, 0, 0, 0, 0], "Al in a cycle": [0, 0, 0, 0, -0.043, 0, 6.7], "Ru from the precursor alone": [0, 0, 0, 0, 0, 0, 0], "where_the_film_loses_almost_only_Al,_which_can't_last": "275 to 300 °C", "where_the_layer_swings_from_cycle_to_cycle_so_that_the_last_ones'_mean_is_given": "400 °C", "at_375_°C_where_the_cycles_give_no_growth": {"left_on_each_nm2": {"F*": 16, "Cl*": 8.7}, "most_limiting_step": "H2* → 2 H*, in the dose and purge of H2. Its barrier on the bare face is 0.86 eV. Made ten times faster both ways, it raises the growth a few cycles later from 0.0018 to 1.5, the most of 16 tried that pile up no residue."}}, "r²SCAN+rVV10": {"outcomes": {"50 to 125 °C": "no growth of RuAl, with solid AlF3 favoured", "150 to 175 °C": "no growth of RuAl, with solid C favoured", "200 to 250 °C": "no growth of RuAl, with solid AlF3 favoured", "275 to 450 °C": "no growth of RuAl, with solid AlF3 favoured; the co-reactant by itself, from the clean face, goes on depositing its own metal", "475 to 500 °C": "growth, off the film's composition; the co-reactant by itself, from the clean face, goes on depositing its own metal", "525 to 575 °C": "the cycles deposit an excess of the co-reactant's metal, off the film's composition; a dose converts or removes nearly all of the main solid within reach, so the amounts may depend on that assumed depth; the co-reactant by itself, from the clean face, goes on depositing its own metal", "600 to 650 °C": "growth, off the film's composition; the co-reactant by itself, from the clean face, goes on depositing its own metal"}, "°C": [100, 150, 250, 350], "Ru in a cycle": [0, 0, 0, 0, 0, 0, 0], "Al in a cycle": [0, 0, 0, 0, 0, 0, -0.015], "Ru from the precursor alone": [0, 0, 0, 0, 0, 0, 0], "atoms from Al(CH3)2Cl alone, in one dose after a long exposure of the clean face": [0, 0, 0.0052, 0.052, 1.2, 14, 97], "where_the_film_loses_almost_only_Al,_which_can't_last": "400 to 425 °C", "at_400_°C_where_the_cycles_give_no_growth": {"left_on_each_nm2": {"F*": 17, "Cl*": 7.9, "AlF3*": 0.46}, "most_limiting_step": "H2* → 2 H*, in the dose and purge of H2. Its barrier on the bare face is 0.84 eV. Made ten times faster both ways, it raises the growth a few cycles later from -7.7e-06 to 0.88, the most of 50 tried that pile up no residue."}}, "optB88-vdW": {"outcomes": {"50 to 350 °C": "no growth of RuAl, with solid AlF3 favoured", "375 to 400 °C": "self-limited growth, off the film's composition; a dose converts or removes nearly all of the main solid within reach, so the amounts may depend on that assumed depth", "425 °C": "no growth of RuAl", "450 to 650 °C": "self-limited growth, off the film's composition"}, "°C": [100, 150, 250, 350], "Ru in a cycle": [0, 0, 0, 0, 0, 0, 3.4], "Al in a cycle": [0, 0, 0, 0, -0.08, 0, 6.8], "Ru from the precursor alone": [0, 0, 0, 0, 0, 0, 0], "still_changing_in_the_last_cycle": "300 °C", "where_the_film_loses_almost_only_Al,_which_can't_last": "275 °C", "at_350_°C_where_the_cycles_give_no_growth": {"left_on_each_nm2": {"F*": 19, "AlF3*": 4.6, "Cl*": 0.17}, "most_limiting_step": "H2* → 2 H*, in the dose and purge of H2. Its barrier on the bare face is 0.91 eV. Made ten times faster both ways, it raises the growth a few cycles later from -1.4e-08 to 0.022, the most of 35 tried that pile up no residue."}}, "RPBE": {"outcomes": {"50 to 250 °C": "no growth of RuAl, with solid AlF3 favoured", "275 to 350 °C": "no growth of RuAl, with solid AlF3 favoured; the co-reactant by itself, from the clean face, goes on depositing its own metal", "375 to 500 °C": "no growth of RuAl; the co-reactant by itself, from the clean face, goes on depositing its own metal", "525 °C": "growth, off the film's composition; the co-reactant by itself, from the clean face, goes on depositing its own metal", "550 to 650 °C": "self-limited growth, off the film's composition"}, "°C": [100, 150, 250, 350], "Ru in a cycle": [0, 0, 0, 0, -0.021, -0.046, -0.053], "Al in a cycle": [0, 0, 0, 0, -0.083, -0.046, -0.053], "Ru from the precursor alone": [0, 0, 0, 0, 0, 0, 0], "atoms from Al(CH3)2Cl alone, in one dose after a long exposure of the clean face": [0, 0, 0.015, 0.14, 2.3, 22, 96], "where_the_layer_swings_from_cycle_to_cycle_so_that_the_last_ones'_mean_is_given": "475 °C", "at_400_°C_where_the_cycles_give_no_growth": {"left_on_each_nm2": {"F*": 15, "Cl*": 7.5}}}, "rev-vdW-DF2, if every adsorbate crowds every other": {"50 to 325 °C": "no growth of RuAl, with solid AlF3 favoured", "350 to 500 °C": "no growth of RuAl, with solid AlF3 favoured; the co-reactant by itself, from the clean face, goes on depositing its own metal", "525 to 550 °C": "no growth of RuAl; the co-reactant by itself, from the clean face, goes on depositing its own metal", "575 to 650 °C": "no growth of RuAl"}, "rev-vdW-DF2, if a metal atom can join or leave the film with one halogen, as at a kink": {"50 °C": "no growth of RuAl, with solid AlF3 favoured", "75 °C": "no growth of RuAl", "100 to 325 °C": "no growth of RuAl, with solid AlF3 favoured", "350 °C": "no growth of RuAl", "375 to 400 °C": "self-limited growth, off the film's composition; a dose converts or removes nearly all of the main solid within reach, so the amounts may depend on that assumed depth", "425 °C": "self-limited growth, off the film's composition, with solid C favoured; a dose converts or removes nearly all of the main solid within reach, so the amounts may depend on that assumed depth", "450 °C": "self-limited growth, off the film's composition", "475 to 525 °C": "growth, off the film's composition; the co-reactant by itself, from the clean face, goes on depositing its own metal", "550 to 650 °C": "self-limited growth, off the film's composition"}}, "one_simulated_cycle": {"about": "Only the largest amounts are given.", "doses": [{"dose": "RuF5", "gases_given_off_less_taken_up": {"RuF5(g)": -20, "RuF4(g)": 17, "AlF(g)": 1.4, "AlF3(g)": 0.53, "Cl2(g)": 0.15, "[RuF5]2(g)": -0.097, "AlCl(g)": 0.061}, "left_after_its_purge": {"F*": 16, "AlF3*": 4.4, "Cl*": 0.49, "C2*": 0.17}, "change_in_solids": {"RuAl2(s)": -4.3, "RuAl(s)": 4.2, "Ru(s)": 3.7, "Ru4Al13(s)": -0.11, "RuAl6(s)": -0.025}}, {"dose": "Al(CH3)2Cl", "gases_given_off_less_taken_up": {"Al(CH3)2Cl(g)": -19000, "Al(CH3)Cl2(g)": 9400, "Al(CH3)3(g)": 9400, "CH3(g)": 74, "Al(CH3)2F(g)": 13, "Al(CH3)ClF(g)": 10, "AlH(CH3)2(g)": 9.1}, "left_after_its_purge": {"C2*": 1.4, "Cl*": 0.97, "Al*": 0.57, "CH3*": 0.12}, "change_in_solids": {"RuAl2(s)": 7.1, "RuAl(s)": -4.2, "Ru(s)": -3.7, "Ru4Al13(s)": 0.18, "RuAl6(s)": 0.043}}, {"dose": "H2", "gases_given_off_less_taken_up": {"H2(g)": -1.2, "C2H2(g)": 1.2, "AlCl(g)": 0.051, "CH3(g)": 0.036, "C2H4(g)": 0.032, "Al(CH3)2Cl(g)": 0.0098}, "left_after_its_purge": {"Cl*": 0.91, "Al*": 0.54, "C2*": 0.17}, "change_in_solids": {"RuAl2(s)": 0.027}}]}, "simulated_window_up_to_400_°C": {"rev-vdW-DF2": "none", "r²SCAN+rVV10": "none", "optB88-vdW": "none", "RPBE": "none", "agreement": "No functional has one.", "rev-vdW-DF2, if every adsorbate crowds every other": "none", "rev-vdW-DF2, if a metal atom can join or leave the film with one halogen, as at a kink": "none", "self-limited growth, without the window's other conditions": {"rev-vdW-DF2": "400 °C", "r²SCAN+rVV10": "none", "optB88-vdW": "375 to 400 °C", "RPBE": "none"}}}